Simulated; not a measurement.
{"formula": "Ag2BeSiS4", "space_group": "I-4", "property": "point defect", "of": {"defect": "F on S's site"}, "method": {"name": "r²SCAN supercell at one k-point, searched from several starting structures in PBEsol, corrected for its size, and set against HSE06's band edges", "program": "VASP 6.6.1, with our DFT code for the band edges and the permittivity, and pydefect 0.10.1 for the correction", "known_error": "Twenty donors' levels were 0.15 eV from measured ones on average, but the seven deeper than 0.1 eV were 0.4 off and the worst 1.4; formation energies were 0.5 eV off for Schottky and Frenkel pairs, nearly all in halides, and a like calculation of neutral oxygen vacancies was 0.8 eV off."}, "notes": ["Charges from +1 to −3 were calculated, in a supercell of 48 atoms whose images lie 10.1 Å apart. There, at one mean-value k-point, away from Γ, VASP relaxed 21 defect structures with PBEsol, and then, with r²SCAN, the best at each charge that the defect held. A relaxation stops, often at its first step in the second functional, once it is predicted to gain under 4 meV more in the first or 8 meV in the second, and that gain is counted. One that runs out of steps may have up to 50 meV left. The size correction (after Kumagai and Oba) uses a static permittivity of 8.1 to 8.6 by axis.", "Only the nearest neighbours are listed, so longer bonds may be left out.", "The remaining notes are on the crystal's structure and ground state.", "r²SCAN puts Cu's and Ag's filled d levels too high, so such a compound's gap is typically 0.6 to 1.1 eV too narrow, and can close."], "caution": "Some of these results are doubtful; see the notes after them.", "values": {"stable_charges": null, "transition_levels": null, "formation_energy_with_fermi_level_at_valence_band_top_eV": null, "formation_energy_with_fermi_level_in_mid_gap_eV": null}, "structure": {"cell": {"a": 5.63, "c": 9.646}, "sites": [["Ag", "2a", 0, 0, 0], ["Ag", "2c", 0, 0.5, 0.25], ["Be", "2b", 0, 0, 0.5], ["Si", "2d", 0, 0.5, 0.75], ["S", "8g", 0.1858, 0.25, 0.6232]], "relaxed_in": "r²SCAN", "starting_structure": "a calculated one from the Alexandria database"}, "ground_state": {"method": "r²SCAN", "program": "our DFT code", "energy_above_hull_meV_per_atom": 0, "magnetic_order": "none"}, "notes_on_the_results": {"notes": ["The band edges are HSE06's, by our DFT code, 3.4 eV apart. Aligned by the mean electrostatic potential, HSE06's valence-band top lies 0.54 eV below r²SCAN's, and its conduction-band bottom 0.16 eV above r²SCAN's, whose gap is 2.68 eV with the supercell's settings. Unless it is said below, a deep level stays put while those edges move, so its depth changes by that edge's shift.", "The defect's levels aren't settled, since at a charge of −3 the whole cell rearranged. Started from the same rearrangement, the perfect supercell gains nothing that matters in PBEsol, so the rearrangement is the defect's own, and reaches too far for this cell.", "The study goes on without counting those runs of the defect, so none of the numbers below is settled. As the Fermi level rises through the gap, the defect's charge goes from +1 to −1. (+1/−1) lies 1.86 eV above the valence-band top and 1.52 eV below the conduction-band bottom. It takes more than one electron at once (negative U), and there the charge 0 lies 0.52 eV higher. A missing state could only deepen the donor level.", "At a charge of +1, it has 1 Si at 1.62 Å, where S had 1 Be at 2.12 Å, 1 Si at 2.14 Å and 2 Ag at 2.56 Å (of which 2 Ag are now 3.36 Å away and 1 Be is now 3.04 Å away), and lies 0.6 Å off the site. At a charge of −1, it has 1 Be at 1.46 Å and 2 Ag at 2.49 to 2.57 Å, where S had 1 Be at 2.12 Å, 1 Si at 2.14 Å and 2 Ag at 2.56 Å (of which 1 Si is now 2.89 Å away), and lies 1.0 Å off the site, and one Ag atom has moved 1.1 Å towards the defect's site.", "Formation energy, not settled: 2.03 eV with the Fermi level in mid-gap (0.34 eV at the valence-band top and 0.68 eV at the conduction-band bottom), under the conditions of growth that favour the defect most, with chemical potentials, counted from the elements at 0 K, of −4.30 eV for F and −0.55 eV for S, in equilibrium with elemental Ag, solid SiS₂ from the Materials Project and solid BeF₂ from the Materials Project.", "At a charge of −3 at least one starting structure didn't settle, or rearranged the whole cell, and is left out.", "These further numbers aren't settled. Another state at a charge of −3 isn't counted, since the whole cell rearranged. If it is counted, then by r²SCAN's own states, at +1, 0, −1, −2 and −3, the uncounted state at a charge of −3 misses being stable by 0.05 eV."]}, "run_times": {"this_property": ["Our DFT code, r²SCAN single point (8 atoms, 4×4×4 k-mesh): 11 s on 4 vCPUs (AMD EPYC 7R43).", "Our DFT code, HSE06 single point with band energies (8 atoms, 4×4×4 k-mesh, bands at 1 k-point): 13 s on 16 vCPUs (AMD EPYC).", "Our DFT code, r²SCAN single point with band energies (8 atoms, 5×5×5 k-mesh, bands at 4 k-points): 7 s on 4 vCPUs (Intel Xeon 6975P-C).", "Our DFT code, r²SCAN DFPT Γ-point phonons, permittivity and Born charges with their ground state (8 atoms, 5×5×5 k-mesh, further k-points of its own for the field's response): 87 s on 4 vCPUs (Intel Xeon Platinum 8488C).", "pydefect, finite-size charge corrections, 23 runs: 1 to 3 s each on 4 vCPUs (AMD EPYC), summing to 45 s.", "Its runs, timed or not, include those on the perfect crystal, and any on an element, but not those behind its hull of competing phases."]}}